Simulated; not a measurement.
{"formula": "C17H10Br2O4S", "space_group": "P-1", "property": "orbital make-up of the electronic states", "method": {"name": "r²SCAN+rVV10, with Löwdin's projections of the states", "program": "our DFT code", "known_error": "In our tests on 61 crystals, our DFT code and VASP agreed within 0.05 eV on a centre and 1 point on a share nine times in ten, but another choice of orbitals often changes a share by 10 to 60% of itself, and typically moves a centre by 0.1 eV, or by 0.3 for an early metal's d and 0.7 for a metal's p."}, "notes": ["Our DFT code projects the states on free atoms' orbitals, made orthogonal by Löwdin's method, and our own script averages over energy, so counts and shares are approximate.", "A shell's centre is the mean energy of the middle 80% of its filled states, over all its element's atoms, and its marks are the means around their 10% and 90% points. Its count includes its share of the bonds, so a formally empty shell has one too.", "Energies are from the valence-band top, and states are counted down to −12 eV. A shell may have gaps between its marks, so its centre is a mean and needn't be a level. Weight in a distant band can pull a mark far out, and the centre too.", "The shares of the highest filled and the lowest empty state are means over any states that are degenerate with them. Those within 0.3 eV can differ, since a flatter band nearby can outweigh that state.", "The rest of the states lies in shells that aren't named, such as most elements' outer s, or in no orbital, as between the atoms.", "These states are calculated without spin–orbit coupling, which would split Br 4p.", "The remaining notes are on the crystal's structure and ground state.", "In a crystal of molecules, the gap in r²SCAN+rVV10 was typically 35 to 45% narrower than by G₀W₀ in our tests."], "caution": "Some of these results are doubtful; see the notes after them.", "structure": {"cell": {"a": 6.786, "b": 10.221, "c": 11.558, "alpha": 89.95, "beta": 99.71, "gamma": 97.39}, "sites": [["C", "2i", 0.0144, 0.2092, 0.4775], ["C", "2i", 0.0396, 0.121, 0.3821], ["C", "2i", 0.0792, 0.9508, 0.1999], ["C", "2i", 0.0882, 0.9833, 0.8102], ["C", "2i", 0.1048, 0.8981, 0.7195], ["C", "2i", 0.1135, 0.5929, 0.3636], ["C", "2i", 0.1673, 0.7253, 0.548], ["C", "2i", 0.2094, 0.0548, 0.3907], ["C", "2i", 0.2184, 0.6298, 0.4701], ["C", "2i", 0.2278, 0.972, 0.3002], ["C", "2i", 0.2322, 0.6066, 0.0797], ["C", "2i", 0.2963, 0.7518, 0.652], ["C", "2i", 0.3308, 0.5585, 0.1834], ["C", "2i", 0.3435, 0.676, 0.0038], ["C", "2i", 0.3482, 0.3517, 0.8626], ["C", "2i", 0.4478, 0.3044, 0.966], ["C", "2i", 0.46, 0.4204, 0.7869], ["H", "2i", -0.0193, 0.6352, 0.3244], ["H", "2i", 0.0693, 0.589, 0.0568], ["H", "2i", 0.0962, 0.8845, 0.1301], ["H", "2i", 0.2059, 0.9969, 0.8868], ["H", "2i", 0.1854, 0.3342, 0.8415], ["H", "2i", 0.268, 0.7113, 0.9221], ["H", "2i", 0.3234, 0.0713, 0.4688], ["H", "2i", 0.3533, 0.5845, 0.5023], ["H", "2i", 0.385, 0.4562, 0.705], ["H", "2i", 0.4342, 0.7075, 0.6752], ["O", "2i", 0.0059, 0.4051, 0.2104], ["O", "2i", 0.1362, 0.225, 0.5697], ["O", "2i", 0.2713, 0.8339, 0.7354], ["O", "2i", 0.3221, 0.3977, 0.3568], ["S", "2i", 0.1876, 0.4724, 0.2806], ["Br", "2i", 0.2925, 0.2102, 0.0684], ["Br", "2i", 0.4604, 0.8853, 0.3117]], "relaxed_in": "r²SCAN+rVV10", "starting_structure": "a measured one from the Crystallography Open Database"}, "values": {"filled_shells": {"C 2p": {"electrons_per_atom": 2.7, "centre_eV": -4.91, "lower_mark_eV": -9.6, "upper_mark_eV": -1.0}, "H 1s": {"electrons_per_atom": 0.7, "centre_eV": -5.99, "lower_mark_eV": -9.9, "upper_mark_eV": -3.4}, "O 2p": {"electrons_per_atom": 4.5, "centre_eV": -3.7, "lower_mark_eV": -7.4, "upper_mark_eV": -0.8}, "S 3p": {"electrons_per_atom": 1.7, "centre_eV": -7.0, "lower_mark_eV": -10.0, "upper_mark_eV": -4.3}, "Br 4p": {"electrons_per_atom": 5.0, "centre_eV": -2.19, "lower_mark_eV": -5.3, "upper_mark_eV": -0.7}}, "shares_within_0.3_eV_of_the_valence_band_top_percent": {"C 2p": 43, "O 2p": 41, "Br 4p": 11, "H 1s": 1, "the rest": 3}, "shares_within_0.3_eV_of_the_conduction_band_bottom_percent": {"C 2p": 80, "O 2p": 11, "S 3p": 2, "Br 4p": 1, "the rest": 6}, "shares_of_the_highest_filled_state_percent": {"C 2p": 66, "O 2p": 19, "Br 4p": 14, "the rest": 1}, "shares_of_the_lowest_empty_state_percent": {"C 2p": 77, "O 2p": 16, "S 3p": 1, "the rest": 5}}, "ground_state": {"method": "r²SCAN+rVV10", "program": "our DFT code", "energy_above_hull_meV_per_atom": 307, "magnetic_order": "none"}, "notes_on_the_results": {"notes": ["What a shell has below the lowest energy that is counted, as in the 2s bands of N, O and F, is left out, so its count can be short. That limit may run through a band here, so the marks and centres of S 3p may depend on it.", "The remaining notes are on the crystal's structure and ground state.", "Its volume ends 6% smaller than in the measured structure from which it began. The calculation leaves out thermal and zero-point expansion."]}, "run_times": {"this_property": ["Our DFT code, r²SCAN+rVV10 single point with density of states (68 atoms, 36 k-points, 270-point k-mesh for the density of states): 2.5 min on 16 vCPUs (AMD EPYC)."]}}